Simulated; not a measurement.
{"material": "Sb(0001) on B-ended ScB₂(11−21) (aluminium diboride structure)", "family": "metal films on borides", "design": {"metal": "Sb(0001)", "substrate": "ScB2(11-21):B"}, "interface": "Sb(0001) on B-ended ScB₂(11−21) (aluminium diboride structure)", "metal_structure": "α-arsenic", "model": "A clean film on a clean face, at 0 K. It is strained to a common cell with at least six of its atoms to a layer, and never to a smaller one or a multiple of that, even where the two lattices match, so it usually meets the face at many different sites. The work of adhesion is the work to part them, or twice the metal's surface energy if that is less. The contact angle follows from it by the Young–Dupré equation.", "method": "r²SCAN+rVV10 with PAW at 450 eV, in the DFT code. The learned potential PET-MAD searched for the face's reconstruction and the film's placing, and DFT relaxed the lowest that it found, with the ceramic's lower half held and the film's outer layers rigid. There is no dipole correction. The metal's surface energy is for the film's own strain, by r²SCAN+rVV10, with its own PAW datasets and a smooth cutoff centred on 300 eV. The crystal was strained in the plane as the film is, and its planes' spacing was relaxed. A slab of eight such planes, with one cell in the plane and so no room to reconstruct, was relaxed along its normal, and counted from that crystal. Left free, its planes had moved sideways by under 0.5 Å. With no strain that method gives 0.29 J/m², against 0.30 at 450 eV in the DFT code. Each material's crystal, the ceramic's surface energy and an insulator's band edges were calculated once beforehand, and aren't among this design's timed runs. The crystals and edges are from the DFT code, and a surface energy whose method isn't given above is from the DFT code.", "check_against_measurements": {"summary": "The work of adhesion was compared with published wetting, mostly read at second hand (Samsonov 1973, Passerone 2006 and 2007, and others). Nearly all is of liquid drops, whose works were divided by 0.78, the median ratio of the liquids' measured tensions to the calculated surface energies. On 18 pairs, changes were 1.21 J/m² off, against 1.36 for predicting none. All 18 were calculated to wet fully, though 13 were measured at over 90°, perhaps on oxidised faces. Each value is then twice the metal's surface energy, whatever the substrate. With one disputed pair, Cu on TiB₂, the method is no better than predicting no change. The height is unchecked. Those pairs are all on TiB₂, ZrB₂ and HfB₂, so the other borides are unchecked, as are films of Sb, Bi and compounds.", "properties": {"work of adhesion": {"bar": "missed, with an error in a change of 1.21 J/m² where at most 0.45 was allowed, and 55% of signs right where 80% were needed", "least_change_taken_as_resolved": "1.3 J/m²"}}}, "warnings": ["This face's ending names its highest atoms, or an ionic crystal's highest cation, which needn't make up its whole outer plane."], "caution": "Some of these results are doubtful; see the notes after them.", "work_of_adhesion_J_per_m2": 0.7, "work_to_part_J_per_m2": 1.17, "work_to_part_before_sides_relax_J_per_m2": 1.57, "work_to_part_by_PET_MAD_J_per_m2": 1.04, "given_back_as_sides_relax_J_per_m2": {"film": 0.23, "ceramic": 0.17}, "contact_angle_degrees": 0, "metal_surface_energy_J_per_m2": 0.35, "ceramic_surface_energy_mean_of_both_faces_J_per_m2": 3.21, "first_layer_above_highest_ceramic_atom_angstrom": 1.95, "first_layer_to_nearest_ceramic_atom": {"Sb–B": {"least_angstrom": 2.27, "mean_angstrom": 2.35, "film_atoms": 6, "film_atoms_near_the_least": 6, "near_means_within_angstrom": 0.35}, "Sb–Sc": {"least_angstrom": 2.83, "mean_angstrom": 3.17, "film_atoms": 6, "film_atoms_near_the_least": 2, "near_means_within_angstrom": 0.35}}, "in_the_top_angstrom_of_a_cell_of_the_bare_face": "2 B and 1 Sc", "area_angstrom2": 104.7, "film_principal_strains": [0.0484, 0.0265], "angle_as_laid_between_film_shortest_in_plane_bond_and_face_shortest_repeat_degrees": 19.5, "k_mesh": [3, 2, 1], "crystals": ["ScB₂ is indexed in P6/mmm, with a = 3.139 Å, c = 3.518 Å, as DFT relaxed it. It started from the Crystallography Open Database's entry 1510831, which PET-MAD relaxed first.", "Sb is indexed in R-3m, with a = 4.328 Å, c = 11.344 Å, as DFT relaxed it. It started from the Crystallography Open Database's entry 9009655, which PET-MAD relaxed first."], "structure_relaxed_by_PET_MAD": {"cell_angstrom": [[1.556, 8.885, 0.0], [-11.009, 4.443, 0.0], [0.0, 0.0, 29.654]], "elements": ["B", "B", "B", "B", "B", "B", "B", "B", "B", "B", "Sc", "Sc", "Sc", "Sc", "Sc", "B", "B", "B", "B", "B", "B", "B", "B", "B", "B", "Sc", "Sc", "Sc", "Sc", "Sc", "B", "B", "B", "B", "B", "B", "B", "B", "B", "B", "Sc", "Sc", "Sc", "Sc", "Sc", "B", "B", "B", "B", "B", "B", "B", "B", "B", "B", "Sc", "Sc", "Sc", "Sc", "Sc", "B", "B", "B", "B", "B", "B", "B", "B", "B", "B", "Sc", "Sc", "Sc", "Sc", "Sc", "B", "B", "B", "B", "B", "B", "B", "B", "B", "B", "Sc", "Sc", "Sc", "Sc", "Sc", "Sb", "Sb", "Sb", "Sb", "Sb", "Sb", "Sb", "Sb", "Sb", "Sb", "Sb", "Sb", "Sb", "Sb", "Sb", "Sb", "Sb", "Sb", "Sb", "Sb", "Sb", "Sb", "Sb", "Sb", "Sb", "Sb", "Sb", "Sb", "Sb", "Sb", "Sb", "Sb", "Sb", "Sb", "Sb", "Sb"], "positions_angstrom": [[-2.694, 4.238, 13.084], [-4.307, 8.758, 13.206], [-7.459, 4.267, 13.11], [-9.008, 8.645, 13.267], [0.369, 8.755, 13.155], [-3.343, 10.016, 13.07], [-6.532, 5.56, 13.17], [-8.106, 10.053, 13.284], [-0.261, 1.196, 13.114], [-1.798, 5.561, 13.242], [-5.172, 3.638, 12.671], [-6.731, 8.086, 12.8], [-8.374, 12.6, 12.67], [-0.437, 3.629, 12.748], [-1.996, 8.082, 12.844], [-3.876, 1.664, 11.912], [-5.481, 6.122, 11.955], [-7.097, 10.524, 11.972], [-10.191, 6.135, 11.922], [-0.792, 6.104, 11.94], [-2.865, 3.104, 11.911], [-4.458, 7.584, 11.952], [-7.615, 3.088, 11.965], [-9.151, 7.588, 11.915], [0.241, 7.564, 11.96], [-1.588, 1.12, 11.128], [-3.17, 5.588, 11.202], [-4.77, 10.009, 11.177], [-7.872, 5.573, 11.194], [-9.468, 9.996, 11.242], [-1.815, 3.528, 10.499], [-3.413, 7.966, 10.523], [-6.541, 3.515, 10.507], [-8.127, 7.967, 10.507], [1.304, 7.951, 10.508], [-2.375, 9.416, 10.502], [-5.504, 4.989, 10.508], [-7.097, 9.422, 10.531], [-10.218, 4.99, 10.496], [-0.789, 4.995, 10.517], [-4.195, 2.966, 9.768], [-5.776, 7.405, 9.789], [-7.356, 11.84, 9.788], [0.526, 2.972, 9.773], [-1.064, 7.399, 9.786], [-1.336, 9.817, 9.064], [-4.471, 5.374, 9.064], [-6.051, 9.817, 9.064], [-9.186, 5.374, 9.064], [0.244, 5.374, 9.064], [-1.847, 2.413, 9.064], [-3.426, 6.855, 9.064], [-5.005, 11.298, 9.064], [-8.141, 6.855, 9.064], [-9.72, 11.298, 9.064], [-0.516, 0.364, 8.363], [-2.096, 4.807, 8.363], [-3.675, 9.25, 8.363], [-6.81, 4.807, 8.363], [-8.39, 9.25, 8.363], [-5.509, 2.782, 7.606], [-7.089, 7.225, 7.606], [-8.668, 11.668, 7.606], [-0.794, 2.782, 7.606], [-2.374, 7.225, 7.606], [-4.467, 4.26, 7.607], [-6.047, 8.702, 7.607], [-9.182, 4.26, 7.607], [0.248, 4.26, 7.607], [-1.332, 8.702, 7.607], [-3.152, 2.225, 6.86], [-4.732, 6.668, 6.86], [-6.311, 11.11, 6.86], [-9.447, 6.668, 6.86], [-0.017, 6.668, 6.86], [-0.212, 9.096, 6.289], [-3.348, 4.654, 6.289], [-4.927, 9.096, 6.289], [-8.063, 4.654, 6.289], [-9.642, 9.096, 6.289], [-0.79, 1.596, 6.289], [-2.37, 6.038, 6.289], [-3.949, 10.481, 6.289], [-7.085, 6.038, 6.289], [-8.664, 10.481, 6.289], [-5.724, 4.04, 5.5], [-7.304, 8.483, 5.5], [-8.883, 12.925, 5.5], [-1.009, 4.04, 5.5], [-2.589, 8.483, 5.5], [-0.439, 10.296, 14.728], [-4.338, 13.516, 15.315], [-7.697, 16.473, 15.302], [-0.003, 14.867, 15.44], [-3.331, 17.748, 15.394], [-8.222, 11.466, 15.269], [-1.684, 12.968, 16.744], [-5.125, 15.895, 16.806], [-8.434, 18.768, 16.868], [-0.818, 17.332, 16.782], [-5.788, 11.345, 16.763], [-9.225, 14.274, 16.604], [0.126, 7.863, 18.862], [-3.284, 10.825, 18.862], [-6.695, 13.786, 18.862], [0.904, 12.305, 18.862], [-2.506, 15.267, 18.862], [-5.916, 18.229, 18.862], [-0.751, 10.331, 20.373], [-4.162, 13.293, 20.373], [-7.572, 16.254, 20.373], [0.027, 14.774, 20.373], [-3.384, 17.735, 20.373], [-8.35, 11.812, 20.373], [-1.629, 12.799, 22.644], [-5.039, 15.761, 22.644], [-8.449, 18.722, 22.644], [-0.85, 17.242, 22.644], [-5.817, 11.318, 22.644], [-9.228, 14.28, 22.644], [0.126, 7.863, 24.154], [-3.284, 10.825, 24.154], [-6.695, 13.786, 24.154], [0.904, 12.305, 24.154], [-2.506, 15.267, 24.154], [-5.916, 18.229, 24.154]]}, "structure_relaxed_by_DFT": {"cell_angstrom": [[1.556, 8.885, 0.0], [-11.009, 4.443, 0.0], [0.0, 0.0, 29.654]], "elements": ["B", "B", "B", "B", "B", "B", "B", "B", "B", "B", "Sc", "Sc", "Sc", "Sc", "Sc", "B", "B", "B", "B", "B", "B", "B", "B", "B", "B", "Sc", "Sc", "Sc", "Sc", "Sc", "B", "B", "B", "B", "B", "B", "B", "B", "B", "B", "Sc", "Sc", "Sc", "Sc", "Sc", "B", "B", "B", "B", "B", "B", "B", "B", "B", "B", "Sc", "Sc", "Sc", "Sc", "Sc", "B", "B", "B", "B", "B", "B", "B", "B", "B", "B", "Sc", "Sc", "Sc", "Sc", "Sc", "B", "B", "B", "B", "B", "B", "B", "B", "B", "B", "Sc", "Sc", "Sc", "Sc", "Sc", "Sb", "Sb", "Sb", "Sb", "Sb", "Sb", "Sb", "Sb", "Sb", "Sb", "Sb", "Sb", "Sb", "Sb", "Sb", "Sb", "Sb", "Sb", "Sb", "Sb", "Sb", "Sb", "Sb", "Sb", "Sb", "Sb", "Sb", "Sb", "Sb", "Sb", "Sb", "Sb", "Sb", "Sb", "Sb", "Sb"], "positions_angstrom": [[-2.698, 4.249, 13.078], [-4.307, 8.753, 13.194], [-7.457, 4.254, 13.08], [-8.996, 8.641, 13.236], [0.39, 8.74, 13.132], [-3.364, 10.033, 13.052], [-6.515, 5.531, 13.175], [-8.098, 10.046, 13.281], [-0.24, 1.202, 13.083], [-1.79, 5.571, 13.233], [-5.164, 3.633, 12.669], [-6.726, 8.086, 12.786], [-8.363, 12.595, 12.649], [-0.424, 3.62, 12.768], [-1.978, 8.094, 12.865], [-3.907, 1.685, 11.879], [-5.513, 6.129, 11.935], [-7.141, 10.533, 11.923], [-10.209, 6.141, 11.874], [-0.813, 6.111, 11.912], [-2.896, 3.136, 11.883], [-4.471, 7.6, 11.932], [-7.639, 3.106, 11.926], [-9.167, 7.605, 11.879], [0.228, 7.582, 11.916], [-1.592, 1.124, 11.125], [-3.183, 5.599, 11.194], [-4.783, 10.017, 11.17], [-7.89, 5.591, 11.189], [-9.475, 10.001, 11.232], [-1.824, 3.534, 10.492], [-3.418, 7.968, 10.509], [-6.545, 3.519, 10.494], [-8.129, 7.973, 10.484], [1.296, 7.953, 10.488], [-2.378, 9.423, 10.494], [-5.511, 4.991, 10.495], [-7.101, 9.428, 10.503], [-10.22, 4.998, 10.475], [-0.796, 4.995, 10.504], [-4.198, 2.966, 9.77], [-5.779, 7.408, 9.797], [-7.36, 11.839, 9.784], [0.521, 2.972, 9.783], [-1.064, 7.4, 9.797], [-1.336, 9.817, 9.064], [-4.471, 5.374, 9.064], [-6.051, 9.817, 9.064], [-9.186, 5.374, 9.064], [0.244, 5.374, 9.064], [-1.847, 2.413, 9.064], [-3.426, 6.855, 9.064], [-5.005, 11.298, 9.064], [-8.141, 6.855, 9.064], [-9.72, 11.298, 9.064], [-0.516, 0.364, 8.363], [-2.096, 4.807, 8.363], [-3.675, 9.25, 8.363], [-6.81, 4.807, 8.363], [-8.39, 9.25, 8.363], [-5.509, 2.782, 7.606], [-7.089, 7.225, 7.606], [-8.668, 11.668, 7.606], [-0.794, 2.782, 7.606], [-2.374, 7.225, 7.606], [-4.467, 4.26, 7.607], [-6.047, 8.702, 7.607], [-9.182, 4.26, 7.607], [0.248, 4.26, 7.607], [-1.332, 8.702, 7.607], [-3.152, 2.225, 6.86], [-4.732, 6.668, 6.86], [-6.311, 11.11, 6.86], [-9.447, 6.668, 6.86], [-0.017, 6.668, 6.86], [-0.212, 9.096, 6.289], [-3.348, 4.654, 6.289], [-4.927, 9.096, 6.289], [-8.063, 4.654, 6.289], [-9.642, 9.096, 6.289], [-0.79, 1.596, 6.289], [-2.37, 6.038, 6.289], [-3.949, 10.481, 6.289], [-7.085, 6.038, 6.289], [-8.664, 10.481, 6.289], [-5.724, 4.04, 5.5], [-7.304, 8.483, 5.5], [-8.883, 12.925, 5.5], [-1.009, 4.04, 5.5], [-2.589, 8.483, 5.5], [-0.342, 10.298, 14.674], [-4.154, 13.468, 15.371], [-7.732, 16.403, 15.276], [-0.001, 14.878, 15.448], [-3.294, 17.726, 15.396], [-8.183, 11.437, 15.225], [-1.604, 12.926, 16.778], [-5.175, 15.861, 16.715], [-8.399, 18.764, 16.813], [-0.805, 17.361, 16.806], [-5.738, 11.341, 16.686], [-9.317, 14.359, 16.782], [0.146, 7.868, 18.815], [-3.264, 10.83, 18.815], [-6.675, 13.791, 18.815], [0.924, 12.31, 18.815], [-2.486, 15.272, 18.815], [-5.897, 18.234, 18.815], [-0.731, 10.336, 20.325], [-4.142, 13.298, 20.325], [-7.552, 16.259, 20.325], [0.047, 14.778, 20.325], [-3.364, 17.74, 20.325], [-8.33, 11.817, 20.325], [-1.609, 12.804, 22.596], [-5.019, 15.766, 22.596], [-8.43, 18.727, 22.596], [-0.831, 17.246, 22.596], [-5.797, 11.323, 22.596], [-9.208, 14.285, 22.596], [0.146, 7.868, 24.106], [-3.264, 10.83, 24.106], [-6.675, 13.791, 24.106], [0.924, 12.31, 24.106], [-2.486, 15.272, 24.106], [-5.897, 18.234, 24.106]]}, "work_of_adhesion_is_capped": "The calculated work to part is larger than the metal's own work of cohesion, so the work of adhesion is the latter. The work to part is the interface's, and a margin of under about 0.1 J/m² doesn't settle which would break first.", "notes_on_the_results": {"warnings": ["To fit the cell, the film's area is enlarged by over 5%. The metal's surface energy is that strained film's. The comparison with measurements used unstrained ones, so it doesn't test this one.", "The work to part, the contact angle and any cap on the work of adhesion are the strained film's too. A thick film or a drop would shed the strain, and its values would need a less strained cell."]}, "run_times": ["search of a film's placings with PET-MAD (126 atoms): 116 s on 16 vCPUs (Intel Xeon).", "r²SCAN+rVV10 relaxation of a slab, 5 runs (36 to 126 atoms): 87 to 252 s each on 16 vCPUs (AMD EPYC, Intel Xeon).", "r²SCAN+rVV10 relaxation of a metal's crystal and slab, 4 runs (2 to 8 atoms): 15 to 101 s each on 16 vCPUs (AMD EPYC, Intel Xeon)."]}